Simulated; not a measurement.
{"step": "Cu(P(CH3)3)(Cp)* → Cu(P(CH3)3)* + (Cp)*", "abbreviations": {"Cp": "cyclopentadienyl, C5H5"}, "face": "η₂-CuAl(001)", "about": "Part of a network of reactions for the thermal atomic layer deposition of CuAl on itself. The slab was cut from the crystal at rev-vdW-DF2's lattice (a = 12.064, b = 4.085, c = 6.914 Å), and is 11.3 Å thick, with its lowest 70% of atoms held and Al and Cu outermost. That cell is monoclinic, with β = 124.9°. In rev-vdW-DF2 it had the lowest surface energy of 43 endings of 6 low-index faces that aren't polar, each in its smallest cell, at chemical potentials midway between those of the film's equilibria with its two neighbouring solids. In rev-vdW-DF2's tests of this slab with Cl, CO and an adatom, a finer k-mesh than the energies' moved an energy of adsorption by up to 0.02 eV (1.6%), a wider cell (where the site was the same) by 0.01 eV (1.1%), and more held layers by 0.05 eV (3.6%), where the percentages are of those energies' mean size. The film is taken to be this form of the crystal, though it may grow in another, or be amorphous.", "method": "Plane-wave PAW DFT in our DFT code. rev-vdW-DF2 made the structures and vibrations, from starts that learned potentials proposed, and r²SCAN+rVV10, optB88-vdW and RPBE are single points on those structures. optB88-vdW is close kin to rev-vdW-DF2, so their agreement shows little, and RPBE has no dispersion, so it binds large fragments too weakly. A star marks what is adsorbed. Each fragment is alone in its cell on a clean face, where a film that grows is crowded and rough. Energies are electronic, with no zero-point energy unless they say so. The slab is Al72Cu66, with its lowest 96 atoms held, in a cell of 1.48 nm² by 30 Å, with a dipole correction. Its k-mesh is 2×2 shifted for structures and 3×3 shifted for energies, which are extrapolated from a Gaussian smearing of 0.2 eV. Each energy had a search for lower electronic states. rev-vdW-DF2's also tested for a magnet, and the other methods have spin only where it found one. Wavenumbers are with the slab held still, so by the reduced mass the stretch of a bond to one of its atoms is too low, by up to about half where that atom is much the lighter. Reactants and products are each at their lowest found, and apart, from runs that aren't among those timed here. For a metal complex that any cycle doses, a whole silane, H2, O2, O3 and N2O, that is only among the forms in which it lands from the gas. Free molecules and solids were relaxed in rev-vdW-DF2 too, in cells and meshes of their own, and each method has one cutoff for them and the slab. Atoms count as bonded within 1.22 times the sum of their covalent radii plus 0.1 Å, and hollows of different stacking aren't told apart.", "search": "The learned potential PET-MAD began 32 scans, and refined the lowest, which it also tried at 24 other places. Another learned potential climbed from 32 copies of the lowest tops. DFT tried 4 of the lowest paths, and a lower one may exist. Moves between sites and conformers are taken to be faster than the step. One calculator jumped between all these structures, which is the likely cause of any warning on its trajectory's energy.", "known_errors": ["Against 15 barriers of small molecules on Ru, Rh, Ir and NiAl, derived from measurements (three are those of functionals that match molecular beams, one of them RPBE), the mean absolute error was 0.41 eV (46% of the mean size) in rev-vdW-DF2, 0.50 (55%) in r²SCAN+rVV10, 0.35 (39%) in optB88-vdW and 0.16 (18%) in RPBE. On average rev-vdW-DF2 put the 7 from the gas 0.56 eV (77%) too low, the 5 splittings on the surface 0.29 eV (31%) too low and the 3 recombinations 0.28 eV (22%) too high. In rev-vdW-DF2, 29 differences between them of over 0.2 eV (0.87 on average) were 58% off, and 86% had the right sign. So rev-vdW-DF2 missed our pass mark (0.2 eV and 25%, with differences under 50% off and 85% right in sign). RPBE met it. Trends between faces are barely tested. No measured case had a halogen, a precursor or a large ligand, or was on Mo or a silicide.", "In all 26 whole reactions that were checked against tabulated enthalpies (of metal halides, carbonyls and RuO₄), all four methods put the way from the gaseous precursor to the film too far uphill, by a mean 1.6 to 1.9 eV a molecule (47% to 57% of the mean size). Their spread doesn't show this error, and how it's shared among the steps is unknown.", "A random 162 steps were searched again on PET-MAD alone, about three times as hard and from another seed. In rev-vdW-DF2 its top was over 0.1 eV lower (about 14% of a typical barrier) in 24, and that much higher in 11. Only 10 of the lower ones were converged saddles that lead to the products, and those were at most 0.5 eV lower.", "As a test of the program alone, VASP made r²SCAN+rVV10 single points on the same structures for 1099 steps of smaller fragments without spin. Its barriers differed from our DFT code's by a mean 0.004 eV (0.6% of their mean size), and by at most 0.03."], "outcome": "On the lowest proposed path DFT found no saddle, and its start relaxed straight to the products. The top is no stationary point: DFT relaxed it with its reacting coordinates held where PET-MAD's path was highest, and with springs on any other bond within the adsorbate that was about to part.", "reaction_energy_eV": {"rev-vdW-DF2": -0.8, "r²SCAN+rVV10": -0.7, "optB88-vdW": -0.82, "RPBE": -0.92, "range": "0.22 eV, 27% of their mean size (0.12 eV without RPBE)", "signs": "agree"}, "in_rev-vdW-DF2": {"apart": {"Cu(P(CH3)3)(Cp)*": "Cu to 3 Al and 2 Cu; C to 1 Al", "Cu(P(CH3)3)*": "Cu to 3 Al and 2 Cu", "(Cp)*": "C to 1 Al"}, "along_the_path": {"top": {"eV_against_the_top_on_the_structures_mesh": 0.0, "parting_Cu1–C19_Å": 2.99, "bonded": "Cu to 2 Al and 2 Cu; C to 1 Al (×2)"}, "after": {"eV_against_the_top_on_the_structures_mesh": -0.1, "parting_Cu1–C19_Å": 3.14, "bonded": "Cu to 3 Al and 2 Cu; C to 1 Al"}}, "at_the_top": {"bonds_to_the_slab_Å": {"Cu1–Al(s)": [2.39, 2.45], "Cu1–Cu(s)": [2.51, 2.82], "C21–Al(s)": [2.26], "C23–Al(s)": [2.34]}, "own_bonds_Å": {"Cu1–P6": 2.24, "C2–P6": 1.83, "P6–C7": 1.83, "P6–C11": 1.84, "C15–C17": 1.41, "C17–C19": 1.4, "C19–C21": 1.43, "C15–C23": 1.42, "C21–C23": 1.46}, "bader_charge_e": -1.02, "bader_charges_e": {"Cu1": -0.41, "C2": -0.55, "P6": 1.54, "C7": -0.53, "C11": -0.52, "C15": -0.08, "C17": -0.05, "C19": -0.08, "C21": -0.4, "C23": -0.34}, "work_function_eV": {"clean": 4.1, "with_it": 3.23}, "d_band_centre_of_the_bonded_atoms_when_clean_eV": -3.82, "largest_move_of_a_slab_atom_Å": 0.35, "wavenumbers_cm-1": "33i 40 46 60 70 80 93 105 127 139 155 169 194 217 219 223 225 235 248 255 332 569 591 646 704 705 709 713 728 775 781 819 825 826 835 864 931 935 938 964 994 1045 1062 1094 1227 1261 1268 1287 1299 1351 1393 1396 1403 1406 1409 1416 1426 1430 2919 2934 2939 3002 3003 3017 3019 3024 3039 3042 3069 3093 3115 3135", "structure_Å": "Cu1 0.00 0.00 1.18; C2 -1.33 2.62 3.00; H3 -1.39 3.11 3.99; H4 -0.87 3.30 2.27; H5 -2.35 2.37 2.67; P6 -0.34 1.08 3.11; C7 1.19 1.66 3.95; H8 0.95 2.16 4.90; H9 1.71 2.36 3.28; H10 1.85 0.80 4.14; C11 -1.22 0.17 4.44; H12 -2.20 -0.15 4.07; H13 -0.65 -0.72 4.74; H14 -1.36 0.82 5.32; C15 -0.38 -4.45 2.68; H16 -1.14 -5.22 2.79; C17 -0.55 -3.08 2.97; H18 -1.48 -2.61 3.26; C19 0.69 -2.44 2.77; H20 0.92 -1.40 2.99; C21 1.63 -3.38 2.25; H22 2.70 -3.32 2.48; C23 0.94 -4.67 2.21; H24 1.47 -5.62 2.23; Cu(s) -1.28 0.76 -1.22; Cu(s) 0.86 -0.69 -1.08; Al(s) -1.44 -1.50 -0.12; Al(s) 1.10 1.66 -0.14; Al(s) 2.11 -2.46 0.24; Al(s) 0.04 -5.20 0.12"}}, "notes": ["Whatever has over nine atoms other than H is in a wider cell than the rest. Each energy is taken against its own cell's clean slab.", "In rev-vdW-DF2, r²SCAN+rVV10, optB88-vdW, RPBE the top lies below the reactants or the products, so the barrier is at least the rise to the higher of those."], "run_times": ["a search for a fragment's poses with the learned potential PET-MAD (162 atoms): 1,763 s on 16 vCPUs (Intel Xeon).", "a search for a step's saddles with the learned potential PET-MAD (162 atoms): 3,082 s on 16 vCPUs (Intel Xeon).", "rev-vdW-DF2 search for a saddle and its ends in our DFT code, with the learned potential PET-MAD choosing the steps, 2 runs (162 atoms): 2,145 to 7,459 s each on 16 vCPUs (AMD EPYC, Intel Xeon).", "rev-vdW-DF2 relaxation of a slab in our DFT code (138 atoms): 83 s on 16 vCPUs (AMD EPYC).", "rev-vdW-DF2 single point on a slab in our DFT code, with a search for lower electronic states, 3 runs (138 to 162 atoms): 58 to 1,774 s each on 16 vCPUs (AMD EPYC, Intel Xeon).", "r²SCAN+rVV10 single point on a slab in our DFT code, with a search for lower electronic states, 2 runs (138 to 162 atoms): 311 to 606 s each on 16 vCPUs (AMD EPYC, Intel Xeon).", "optB88-vdW single point on a slab in our DFT code, with a search for lower electronic states, 2 runs (138 to 162 atoms): 176 to 238 s each on 16 vCPUs (Intel Xeon).", "RPBE single point on a slab in our DFT code, with a search for lower electronic states, 2 runs (138 to 162 atoms): 103 to 166 s each on 16 vCPUs (Intel Xeon).", "searches for saddles and their ends with a learned potential, and not DFT (162 atoms): 28 s on one shared H100.", "rev-vdW-DF2 force constants of an adsorbate by finite differences in our DFT code, 4 runs (162 atoms): 1,284 to 3,733 s each on 16 vCPUs (AMD EPYC, Intel Xeon)."]}